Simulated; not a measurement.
{"formula": "ErPdSb", "space_group": "F-43m", "property": "the elastic constants, and the bulk, shear and Young's moduli", "method": {"name": "small strains, starting from the crystal as relaxed in OFR2", "program": "VASP 6.6.1", "run_in": "OFR2", "as_run": ["VASP strained the relaxed crystal, in OFR2."], "in_general": "The cell is strained slightly along each independent direction, its atoms are relaxed, and the elastic constants are read from the stresses, in the ground state's own method and magnetic order. The moduli are Hill's means for a dense polycrystal at 0 K. They say how a perfect crystal gives at first, and nothing of when it yields or breaks. Our DFT code, VASP or ABINIT gives the forces and stresses, and our own scripts fit the constants to them. Outside our DFT code they also relax the atoms, and they correct VASP's stress for its cutoff.", "caveats": ["Our PAW files hold the 4f electrons of Er in the core, as those of a trivalent ion, so its 4f moments and levels are left out unless a method treats that shell by name."]}, "notes": ["VASP strained the relaxed crystal, in OFR2."], "structure": {"cell": {"a": 6.469}, "sites": [["Er", "4a", 0, 0, 0], ["Pd", "4c", 0.25, 0.25, 0.25], ["Sb", "4b", 0.5, 0.5, 0.5]], "relaxed_in": "OFR2", "starting_structure": "a calculated one from the Materials Project"}, "values": {"bulk_modulus_in_GPa": 106, "shear_modulus_in_GPa": 50, "Young's_modulus_in_GPa": 131}, "notes_on_the_results": {"notes": ["Elastic constants in GPa (atoms relaxed under strains of about 1%): C₁₁ = 166, C₁₂ = 75.5, C₄₄ = 54.3.", "A polycrystal, by Hill's mean: bulk modulus 106 GPa, shear modulus 50.5 GPa, Young's modulus 131 GPa, Poisson's ratio 0.29."]}, "run_times": {"this_calculation": ["The learned potential PET-OMat, finite-difference Hessian to precondition DFT's relaxation, 2 runs (3 atoms): 10 to 11 s each on 4 vCPUs (AMD EPYC).", "VASP, OFR2 relaxation in a fixed cell for the elastic constants, 2 runs (3 atoms, 16×16×16 k-mesh, 3 steps): 5.1 to 8.1 min each on 32 vCPUs (AMD EPYC).", "Together these used 7.1 vCPU-hours."]}}